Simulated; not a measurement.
{"formula": "Ba3ZnFe2O9", "space_group": "P-3m1", "property": "magnetic ground state among collinear orders", "method": {"name": "r²SCAN+U (U = 2.5 eV on Fe)", "program": "dft", "known_error": "On oxides and halides with a U in our tests, it told rightly whether a magnet has a net moment or is an antiferromagnet in 158 of 184, missed measured ordered moments by 0.3 μB on average, and gave an order to 10 of 11 that really have none. Its competing phases and elements may have used any of our builds. Put on one zero, their energies agreed within 0.13 meV per atom in nine of ten, but about one magnetic run in fifty ended in another state."}, "notes": ["The moments are spins alone, and a site's is that within a sphere whose radius is about 0.4 of its atom's shortest bond.", "A label such as O2 counts that element's sites, in the structure's order.", "Moments that are too large can reverse the polarisation's sign, as they do in iron."], "caution": "Some of these results are doubtful; see the notes after them.", "values": {"magnetic_order": "ferromagnetic", "kind_of_order_is_decided_in_this_method": true, "net_moment_μB_per_formula_unit": 6.64, "magnetisation_T": 0.41, "site_moments_μB": {"Zn": -0.06, "Fe": 3.15, "O2": -0.06}, "spin_polarisation_at_fermi_level_percent": -32, "list_of_orders": [{"order": "parallel spins", "energy_meV_per_magnetic_atom": 0}, {"order": "spins opposed in none of the Fe–Fe pairs at 4.01 Å and all at 5.58 Å", "energy_meV_per_magnetic_atom": 28}, {"order": "spins opposed in 1/6 of the Fe–Fe pairs at 4.01 Å and 1/3 at 5.58 Å", "energy_meV_per_magnetic_atom": 38}, {"order": "spins opposed in 1/3 of the Fe–Fe pairs at 4.01 Å and 1/3 at 5.58 Å", "energy_meV_per_magnetic_atom": 61}, {"order": "spins opposed in all of the Fe–Fe pairs at 4.01 Å and none at 5.58 Å", "energy_meV_per_magnetic_atom": 124}]}, "structure": {"cell": {"a": 5.614, "c": 6.894}, "sites": [["Ba", "1a", 0, 0, 0], ["Ba", "2d", "1/3", "2/3", 0.3326], ["Zn", "1b", 0, 0, 0.5], ["Fe", "2d", "1/3", "2/3", 0.8293], ["O", "3e", 0.5, 0, 0], ["O", "6i", 0.1743, 0.8257, 0.6777]], "relaxed_in": "r²SCAN+U (U = 2.5 eV on Fe)", "starting_structure": "a calculated one from the Alexandria database"}, "ground_state": {"method": "r²SCAN+U", "program": "dft", "energy_above_hull_meV_per_atom": 84}, "notes_on_the_results": {"notes": ["By their coarse meshes of k-points, the list's energies can be several meV off.", "The polarisation is averaged over about 0.1 eV, and is negative since it favours the minority spin.", "The pairs that O bridges at over 140° are Fe–O–Fe at 4.01 Å (180°).", "This is the lowest state found from 14 collinear starts. The list's distances and energies, per Fe, are from rougher runs with fewer k-points, on the structure relaxed from parallel spins. With the two compared states relaxed and with the full k-points, the best other state lies 24 meV per Fe higher. The list leaves out further states, from +69 up.", "The electrons with a U may settle in several states, and this is the lowest that a search found in this cell.", "It isn't a half-metal: the minority spin has a gap of 1.74 eV, but the Fermi level lies 0.12 eV below it.", "The crystal comes out as a metal with its U, which suits insulators: a U favours moments, and an order of charges or orbitals that would open a gap can be missed."]}}